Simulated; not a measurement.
{"formula": "Fe5Ir", "space_group": "P4/mmm", "property": "electric field gradients and quadrupole couplings", "method": {"name": "r²SCAN", "program": "dft", "known_error": "These runs use the DFT code's usual PAW data, as the ground state did."}, "notes": ["The gradients are for atoms at rest. Vzz is the tensor's principal value of largest size. A coupling is the size of eQVzz/h, for the isotope's tabulated quadrupole moment Q (Stone, IAEA, INDC(NDS)-0833, 2021). A site's number counts its element's sites in the structure's order.", "Spin–orbit coupling is left out, which can move the gradients at and beside Ir. In our tests it moved some heavy elements' by next to nothing, and Bi's in Bi₂Se₃ by over half.", "The gradients are those of the magnetic state, whose order, uneven filling of the orbitals or slight distortion can give a site a gradient or an asymmetry that the structure's symmetry forbids. Where it makes a site's atoms differ, the largest is given. An NQR line leaves out the hyperfine field of that order, which would split it.", "The remaining notes are on the crystal's structure and ground state.", "r²SCAN puts the magnetic metals Cr, Fe and Co too low in energy beside many of their compounds, so one that has been made can seem unstable, most of all where that element is among its competing phases.", "The magnetic orders were compared without spin–orbit coupling, which is strong on Ir, and can change which is lowest.", "r²SCAN can give a metal moments that are too large, or that the real one lacks, and can choose the wrong order."], "caution": "Some of these results are doubtful; see the notes after them.", "structure": {"cell": {"a": 2.912, "c": 8.742}, "sites": [["Fe", "1a", 0, 0, 0], ["Fe", "2g", 0, 0, 0.3225], ["Fe", "2h", 0.5, 0.5, 0.1606], ["Ir", "1d", 0.5, 0.5, 0.5]], "relaxed_in": "r²SCAN", "starting_structure": "a calculated one from the Alexandria database"}, "values": {"sites": {"Fe1": {"Vzz_1e21_V_per_m2": 0.6, "asymmetry": 0.0}, "Fe2": {"Vzz_1e21_V_per_m2": -0.29, "asymmetry": 0.0}, "Fe3": {"Vzz_1e21_V_per_m2": 0.62, "asymmetry": 0.0}, "Ir": {"Vzz_1e21_V_per_m2": -0.68, "asymmetry": 0.0, "Vzz_axis": "along c", "isotope": "191Ir", "quadrupole_coupling_size_MHz": 13.4, "highest_NQR_line_MHz": 6.69}}}, "ground_state": {"method": "r²SCAN", "program": "dft", "energy_above_hull_meV_per_atom": 22, "magnetic_order": "ferromagnetic"}, "notes_on_the_results": {"notes": ["At Ir, a coarser mesh of k-points changes the gradient by 6%.", "By Löwdin's projections in the DFT code, Ir's d orbitals hold 8.13 electrons, and dxy + dx²−y² − (dxz + dyz)/2 − dz² is −0.03, with z along the axis of Vzz. These counts move charge from anions to cations, so they compare only between sites with like neighbours, and to about 0.03 electron. A positive imbalance makes Vzz more positive, but uneven p orbitals, which aren't counted, often outweigh it.", "The gradient at Ir is less sure than the known error says.", "At Fe1, Fe2 and Fe3, a coarser mesh of k-points may change the gradient by up to a quarter, or by 0.04 × 10²¹ V/m² where it is small.", "The remaining notes are on the crystal's structure and ground state.", "Another structure of this formula, one from Alexandria in space group Cmmm, lies 20 meV per atom below the crystal."]}, "run_times": {"this_property": ["r²SCAN single point with electric field gradients (6 atoms, 5,292 k-points, spin-polarised): 2.9 min on 4 vCPUs (Intel Xeon).", "r²SCAN single point with electric field gradients on a coarser k-mesh as a check (6 atoms, 2,420 k-points, spin-polarised): 93 s on 4 vCPUs (Intel Xeon).", "r²SCAN single point (6 atoms, 1,152 k-points, spin-polarised): 76 s on 4 vCPUs (AMD EPYC).", "Together these used 23 vCPU-minutes."]}}